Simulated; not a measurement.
{"formula": "Ca2Hf7O16", "space_group": "R-3", "property": "point defect", "of": {"defect": "Nb on Hf's site", "site": ["Hf", "3a", 0, 0, 0]}, "method": {"name": "r²SCAN supercell at one k-point, searched from several starting structures in PBEsol, relaxed in VASP, given its energies by single points in our DFT code, corrected for its size, and set against HSE06's band edges", "program": "VASP 6.6.1 for the supercells' structures, with our DFT code for their energies, our DFT code for the band edges and the permittivity, and pydefect 0.10.1 for the correction", "known_error": "Twenty donors' levels were 0.15 eV from measured ones on average, but the seven deeper than 0.1 eV were 0.4 off and the worst 1.4; formation energies were 0.5 eV off for Schottky and Frenkel pairs, nearly all in halides, and a like calculation of neutral oxygen vacancies was 0.8 eV off. All those tests but the oxygen vacancies' had VASP's energies for the supercells, and not our DFT code's. The cells weren't relaxed again in our DFT code, which would usually change the energies only slightly. A capture's relaxation and emission peak are more sensitive to that."}, "notes": ["Where Nb has a partly filled d or f shell, its levels are less sure, since r²SCAN misplaces such a shell.", "The remaining notes are on the crystal's structure and ground state.", "The gap in r²SCAN is typically 20 to 30% too narrow, by our tests."], "caution": "Some of these results are doubtful; see the notes after them.", "values": {"host_band_gap_eV": 5.98, "stable_charges": [1, 0, -3], "further_charges_may_be_stable": true, "transition_levels": [{"charges": "+1/0", "above_valence_band_eV": 4.25, "below_conduction_band_eV": 1.72}, {"charges": "0/-3", "above_valence_band_eV": 4.91, "below_conduction_band_eV": 1.07}], "formation_energy_with_fermi_level_at_valence_band_top_eV": {"+1": -3.52, "0": 0.73, "-1": 5.7, "-2": 10.56, "-3": 15.46}, "formation_energy_with_fermi_level_in_mid_gap_eV": -0.53, "growth_for_these_energies": {"favours_the_defect": "most", "chemical_potentials_from_elements_at_0_K_eV": {"Nb": -0.93, "Hf": -3.56}, "in_equilibrium_with": ["solid HfO₂ from the Materials Project", "solid CaHfO₃ from the Materials Project", "solid Ca₂Nb₂O₇ from the Materials Project", "solid CaNb₂O₄ from the Materials Project"]}, "unpaired_electrons": {"+1": 0, "0": 1, "-3": 0}, "capture_of_a_carrier": {"charge_before": 0, "captures": "hole", "zero_phonon_line_eV": 4.25, "relaxation_energy_eV": 1.1, "mean_phonon_energy_meV": 73, "huang_rhys_factor": 14.9, "classical_barrier_to_nonradiative_capture_eV": 2.28, "emission_peak_if_radiative_eV": 3.16, "emission_width_at_300_K_eV": 0.71}}, "structure": {"cell": {"a": 6.327, "c": 26.355}, "sites": [["Ca", "6c", 0, 0, 0.3333], ["Hf", "3a", 0, 0, 0], ["Hf", "18f", 0.0016, 0.3725, 0.8859], ["O", "6c", 0, 0, 0.238], ["O", "6c", 0, 0, 0.4263], ["O", "18f", 0.0076, 0.2882, 0.9596], ["O", "18f", 0.0135, 0.2876, 0.1361]], "relaxed_in": "r²SCAN", "starting_structure": "a calculated one from the Materials Project"}, "ground_state": {"method": "r²SCAN", "program": "our DFT code", "energy_above_hull_meV_per_atom": 3, "magnetic_order": "none"}, "notes_on_the_results": {"notes": ["Charges from +1 to −3 were calculated, in a supercell of 75 atoms whose images lie 9.5 Å apart. There, at one mean-value k-point, away from Γ, VASP relaxed 18 defect structures with PBEsol, and then, with r²SCAN, the best at each charge that the defect held. A relaxation stops, often at its first step in the second functional, once it is predicted to gain under 4 meV more in the first or 8 meV in the second, and that gain is counted. One that runs out of steps may have up to 50 meV left. The size correction (after Kumagai and Oba) uses a static permittivity of 18.3 to 18.9 by axis. Of two sites it is on the one that is lowest at a charge of +1, by 0.39 eV in PBEsol. Its other charges were started only there, and on another site its levels may differ.", "Aligned by the mean electrostatic potential, HSE06's valence-band top lies 0.70 eV below r²SCAN's, and its conduction-band bottom 0.42 eV above r²SCAN's, whose gap is 4.86 eV with the supercell's settings. These values leave out spin–orbit coupling, which hardly changes the ground state's gap. Unless it is said below, a deep level stays put while those edges move, so its depth changes by that edge's shift.", "The formation energies and levels are from single points in our DFT code with r²SCAN, at the same k-point, on the structures that VASP relaxed: the perfect cell's and the defect's at charges of +1, 0, −1, −2 and −3. The elements' energies are our DFT code's too, as the chemical potentials are. The structures, the spins, the orbitals that decide which states count and the relaxation that follows a capture are VASP's. So are r²SCAN's own gap and band edges above, and the energy by which the perfect crystal traps a carrier, which therefore compares only roughly with the energies here.", "The level (0/−3) takes more than one electron at once, but there the charge −1 lies 0.05 eV higher and −2 lies 0.01 eV higher, so near that a negative U isn't shown.", "At a charge of +1, it has 6 O at 2.02 Å, where Hf had 6 O at 2.09 Å. At a charge of 0, with one unpaired electron and 91% of the atoms' spin on one Nb, it has 6 O at 2.10 Å, where Hf had 6 O at 2.09 Å. At a charge of −3, it has 6 O at 1.99 to 2.09 Å, where Hf had 6 O at 2.09 Å.", "At a charge of −1 it or the atoms near it can rearrange, but the best such structure that was found misses being stable by 0.05 eV where it comes nearest: it has 6 O at 2.09 to 2.21 Å, where Hf had 6 O at 2.09 Å.", "These energies put the crystal 3 meV per atom above its competing phases of other formulas, which is within the functional's error, so it is taken as level with them, which narrows the chemical potentials' range or fixes them.", "At a charge of 0 the defect can capture a hole from the valence-band top, which frees 4.25 eV. The atoms then move, by 1.9 amu^½ Å in mass-weighted distance, and give 1.10 eV to phonons, so the emission peaks at 3.16 eV. Of that relaxation, 0.38 eV is the correction for the cell's size, mostly for the ions' polarisation beyond it. The motion and its forces are only those within the cell. By the forces that set off that motion, the phonons' mean energy is 73 meV, and so the Huang–Rhys factor is 15. That makes the band 0.67 eV wide at half its height in the cold, and 0.71 eV at 300 K. The two states' parabolas cross 2.3 eV up, which is the classical barrier to capture without light. Any error in HSE06's gap passes into these energies. Stiff modes rule the phonons' mean energy, so the Huang–Rhys factor is a lower bound. This isn't the light of a transition within Nb's own d or f shells, which wasn't calculated. The hole is taken from its band's edge, though by this method it first traps itself in this crystal, by 0.66 eV, which would lower the zero-phonon line by as much. In our tests in GaN, this method's emission peaks were 0.15 to 0.9 eV too low.", "O₂ is taken as no richer than at 1000 K and 1 bar, and all else is at 0 K. With the Fermi level less than 3.52 eV above the valence-band top, or less than 0.82 eV below the conduction-band bottom, its energy is below zero, so it would form until it had pushed the Fermi level back.", "By this method, the last electron at a charge of −3 is bound hardly more deeply, if at all, than one that traps itself in the perfect crystal, which gains perhaps 1.08 eV with its self-interaction avoided. So it may belong or pass to the host, and that charge may not be stable. Each charge's spin was chosen at a k-point that splits degenerate levels, and in PBEsol unless another came close there, so a higher one may be the true one. Only the nearest neighbours are listed, so longer bonds may be left out. HSE06 often makes so wide a gap too narrow, by a few tenths of an eV or, in the widest, by over 2 eV, so levels may lie further from one edge or both than is given, and one just inside the true gap may be missed. The edges' error also passes into the formation energies of charged states, and of those with a shallow or localised carrier."]}, "run_times": {"this_property": ["Our DFT code, r²SCAN single point, 7 runs: from 12 s (25 atoms, 32 k-points) to 87 s (75 atoms, 1 k-point, spin-polarised, charged cell) on 4 vCPUs (Intel Xeon), summing to 5.6 min.", "Our DFT code, HSE06 single point with band energies (25 atoms, 25 k-points, bands at 2 k-points): 86 s on 16 vCPUs (AMD EPYC).", "Our DFT code, r²SCAN single point with band energies (25 atoms, 81 k-points, bands at 4 k-points): 24 s on 4 vCPUs (Intel Xeon 6975P-C).", "Our DFT code, r²SCAN DFPT Γ-point phonons, permittivity and Born charges with their ground state (25 atoms, 32 k-points, further k-points of its own for the field's response): 3.0 min on 4 vCPUs (AMD EPYC 9R45).", "pydefect, finite-size charge corrections, 21 runs: 2 to 3 s each on 4 vCPUs (AMD EPYC), summing to 46 s.", "Its runs, timed or not, include those on the perfect crystal, and any on an element, but not those behind its hull of competing phases."]}}